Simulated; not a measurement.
{"formula": "ErTaO4", "space_group": "P2/c", "property": "lattice thermal conductivity", "of": {"temperature_K": 600}, "method": {"name": "the phonons' Boltzmann equation with three-phonon, four-phonon and isotope scattering, and wave-like tunnelling between branches, on forces from r²SCAN", "program": "Our DFT code, phono3py 4.13 and FourPhonon 1.3, with our own scripts for the force constants", "known_error": "In our test of r²SCAN near 300 K on 7 crystals with such strongly damped phonons, it was typically a factor of 1.4 from the measured value, and mostly too low."}, "notes": ["The crystal is taken as perfectly ordered, and any mixing of its elements on one kind of site, as in a solid solution, would usually lower the conductivity, and greatly if their masses differ widely.", "The conductivity is a mean over directions, for the perfect lattice as it is at 0 K, whether or not that survives to this temperature.", "The force constants were fitted to the forces in 118 randomly displaced supercells, with Born charges found by perturbation theory in our DFT code with r²SCAN.", "The strongest bonds set the cubic forces' share, which says little of a loosely held atom.", "The carriers' medians are weighted by the heat that each mode carries, and that of the free path needn't be the product of the other two. These medians follow whichever modes still carry the heat, so more scattering can raise them.", "Branches are counted from the lowest at each wavevector.", "The phonons' mesh has 729 wavevectors, and a listed mode's share of the heat is that of all its equivalent wavevectors together. The modes nearest Γ also stand for the longer waves that the mesh misses, so their shares, and those of the lowest frequencies, depend on the mesh.", "Tunnelling between branches is in the conductivity, and is left out of the shares of the heat and of the medians.", "The 4f levels of Er, which scatter phonons and hold heat in a real crystal, are left out.", "Wavevectors q are in the reciprocal axes of the conventional cell.", "Our tests of these vibrations against measurement had no crystal with a partly filled 4f shell in the core.", "The values leave out spin–orbit coupling.", "The remaining notes are on the crystal's structure and ground state.", "Er is calculated as trivalent, with its 4f electrons held in the core, so their moment and levels are left out. Its PAW file is pslibrary's, regenerated with an added f projector that was set by agreement with VASP.", "The gap in r²SCAN is usually too narrow, but the 4f levels that are left out, above all Pr's and Tb's, can really lie inside a wide gap, and make the real one narrower still.", "The ground state's values with spin–orbit coupling are our DFT code's without it, plus the changes that VASP finds in r²SCAN, since our DFT code can't add it with our PAW files that hold 4f electrons in the core."], "caution": "Some of these results are doubtful; see the notes after them.", "structure": {"cell": {"a": 5.077, "b": 5.405, "c": 5.265, "beta": 96.34}, "sites": [["Er", "2e", 0, 0.2344, 0.25], ["Ta", "2f", 0.5, 0.6978, 0.25], ["O", "4g", 0.2495, 0.0802, 0.596], ["O", "4g", 0.2655, 0.4375, 0.9913]], "relaxed_in": "r²SCAN", "starting_structure": "a calculated one from the Materials Project"}, "values": {"conductivity_W_per_m_K": 3.4, "conductivity_by_axis_W_per_m_K": {"a": 3.9, "b": 2.5, "c": 3.8}, "principal_conductivities_W_per_m_K": [2.5, 3.5, 4.3], "isotopically_pure_conductivity_W_per_m_K": 3.4, "conductivity_in_100_nm_grains_W_per_m_K": 2.9, "conductivity_by_axis_within_one_100_nm_grain_W_per_m_K": {"a": 3.2, "b": 2.2, "c": 3.2}, "frequency_below_which_heat_is_carried_in_100_nm_grains_cm-1": {"50%": 83, "90%": 466}, "percent_of_heat_by_the_lowest_three_branches_in_100_nm_grains": 59, "lattice_thermal_diffusivity_mm2_per_s": 1.1, "isochoric_heat_capacity_MJ_per_m3_K": 3.19, "heat_carriers": {"median_free_path_nm": 9.7, "median_speed_km_per_s": 2.7, "median_lifetime_ps": 3.6, "percent_of_heat_capacity_that_carries_half_the_heat": 1.4}, "frequency_below_which_heat_is_carried_cm-1": {"50%": 69, "90%": 409}, "percent_of_heat_by_frequency_cm-1": {"0 to 100": 66, "100 to 200": 15, "200 to 300": 4, "300 to 400": 4, "400 to 500": 3, "500 to 600": 2, "600 to 700": 3, "over 700": 2}, "percent_of_heat_by_branch": {"1": 17, "2": 27, "3": 23, "4": 2, "5": 2, "6": 3, "7 to 36": 26}, "modes_that_carry_the_most_heat": [{"branch": 3, "at": "q = (1/9, 0, 0)", "equivalent_wavevectors": 2, "frequency_cm-1": 44, "speed_km_per_s": 5.9, "lifetime_ps": 27, "percent_of_heat": 4.9}, {"branch": 3, "at": "q = (0, 0, 1/9)", "equivalent_wavevectors": 2, "frequency_cm-1": 42, "speed_km_per_s": 5.8, "lifetime_ps": 24, "percent_of_heat": 4.1}, {"branch": 2, "at": "q = (1/9, 0, 1/9)", "equivalent_wavevectors": 2, "frequency_cm-1": 35, "speed_km_per_s": 3.1, "lifetime_ps": 42, "percent_of_heat": 1.7}, {"branch": 2, "at": "q = (1/9, 0, −1/9)", "equivalent_wavevectors": 2, "frequency_cm-1": 31, "speed_km_per_s": 3.0, "lifetime_ps": 36, "percent_of_heat": 1.5}, {"branch": 3, "at": "q = (0, 1/9, 1/9)", "equivalent_wavevectors": 4, "frequency_cm-1": 50, "speed_km_per_s": 5.1, "lifetime_ps": 6.0, "percent_of_heat": 1.3}, {"branch": 3, "at": "q = (1/9, 1/9, 0)", "equivalent_wavevectors": 4, "frequency_cm-1": 52, "speed_km_per_s": 5.1, "lifetime_ps": 5.6, "percent_of_heat": 1.3}, {"branch": 2, "at": "q = (0, 1/9, 0)", "equivalent_wavevectors": 2, "frequency_cm-1": 21, "speed_km_per_s": 2.9, "lifetime_ps": 30, "percent_of_heat": 1.2}, {"branch": 2, "at": "q = (0, 0, 1/9)", "equivalent_wavevectors": 2, "frequency_cm-1": 19, "speed_km_per_s": 2.7, "lifetime_ps": 33, "percent_of_heat": 1.2}], "heat_capacity_weighted_anharmonic_linewidth_percent_of_frequency": 4.4, "cubic_forces_at_classical_thermal_displacements_percent_of_harmonic": 20, "four_phonon_percent_of_heat_carrying_phonons_scattering": 10, "tunnelling_percent_of_conductivity": 15}, "ground_state": {"method": "r²SCAN", "program": "our DFT code", "energy_above_hull_meV_per_atom": 0, "magnetic_order_without_4f_moments": "none"}, "notes_on_the_results": {"notes": ["The direction of the lowest principal value lies along b.", "The conductivity would be 9% higher without four-phonon scattering, and unchanged in the relaxation-time approximation.", "Our own correction for the longest sound waves, which phono3py's mesh samples poorly, gives 11% of the conductivity.", "The grains' walls are taken to scatter every phonon. The conductivity in grains includes 0.52 W/(m K) of tunnelling, which was calculated again with the walls' scattering added to the modes' widths. The values by axis within one grain include tunnelling.", "Tunnelling isn't calculated again for the mean values without four-phonon scattering and with one isotope of each element, but is held at 0.52 W/(m K).", "By the fitted force constants, the lowest optical mode at Γ is 106 cm⁻¹, moving the atoms mostly along b, with 50% of its kinetic energy on Er, 38% on Ta and 12% on O; and the lowest mode of the waves that double the cell, at q = (0, 1/2, 0), is 64 cm⁻¹, with 51% of its kinetic energy on Er and 41% on Ta. A mode can be low because its atoms are heavy, so these shares needn't show which atom is held most loosely.", "At 600 K its phonons are strongly damped. Heat then also shifts their frequencies, which is left out, and can change the value by a third or more.", "A separate calculation of its harmonic spectrum, by frozen waves, found no imaginary mode at its own wavevectors."]}, "run_times": {"this_property": ["Drawing of randomly displaced supercells: 1 s on 4 vCPUs (Intel Xeon).", "Our DFT code, r²SCAN single point, 32 runs: from 9 s (60 atoms, 2×2×2 k-mesh) to 15 s (60 atoms, 9 k-points) on 16 vCPUs (AMD EPYC), summing to 6.5 min.", "Our DFT code, r²SCAN single point, 90 runs: from 11 s (36 atoms, 6 k-points) to 35 s (60 atoms, 6 k-points) on 4 vCPUs (AMD EPYC), summing to 30 min.", "Our DFT code, r²SCAN DFPT permittivity and Born charges with their ground state (12 atoms, 72 k-points, 288-point k-mesh for the field's response in a reduced basis, 8×8×8 k-mesh for the sum of the electric susceptibility): 82 s on 16 vCPUs (AMD EPYC).", "phono3py and FourPhonon, phonon Boltzmann transport with three-phonon scattering and randomly sampled four-phonon processes, after a fit of force constants to given forces (12 atoms, 729 three-phonon q-points): 5.8 min on 16 vCPUs (Intel Xeon).", "Together these used 5.7 vCPU-hours."]}}